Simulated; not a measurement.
{"formula": "Ni2PdGa3", "space_group": "P4/mmm", "property": "orbital make-up of the electronic states", "method": {"name": "r²SCAN, with Löwdin's projections of the states", "program": "our DFT code", "known_error": "In our tests on 61 crystals, our DFT code and VASP agreed within 0.05 eV on a centre and 1 point on a share nine times in ten, but another choice of orbitals often changes a share by 10 to 60% of itself, and typically moves a centre by 0.1 eV, or by 0.3 for an early metal's d and 0.7 for a metal's p."}, "notes": ["Our DFT code projects the states on free atoms' orbitals, made orthogonal by Löwdin's method, and our own script averages over energy, so counts and shares are approximate.", "A shell's centre is the mean energy of the middle 80% of its filled states, over all its element's atoms, and its marks are the means around their 10% and 90% points. Its count includes its share of the bonds, so a formally empty shell has one too.", "Energies are from the Fermi level, and states are counted down to −12 eV, or −17 for Ga 4s and Ga 4p. A shell may have gaps between its marks, so its centre is a mean and needn't be a level. Weight in a distant band can pull a mark far out, and the centre too.", "Densities of states are of both spins, and are converged to about 5%, except beside narrow peaks and in dips. Those at the Fermi level are averaged over about 0.1 eV, so beside a steep edge they take in its tail.", "The rest of the states lies in shells that aren't named, such as most elements' outer s, or in no orbital, as between the atoms. Most metals' empty p shells aren't projected on, so their neighbours' counts and shares take in part of that weight."], "values": {"filled_shells": {"Ni 3d": {"electrons_per_atom": 8.9, "centre_eV": -2.18, "lower_mark_eV": -3.9, "upper_mark_eV": -0.9}, "Pd 4d": {"electrons_per_atom": 9.3, "centre_eV": -3.77, "lower_mark_eV": -5.9, "upper_mark_eV": -2.0}, "Ga 4s": {"electrons_per_atom": 1.0, "centre_eV": -7.87, "lower_mark_eV": -10.8, "upper_mark_eV": -3.8}, "Ga 4p": {"electrons_per_atom": 2.3, "centre_eV": -4.69, "lower_mark_eV": -9.2, "upper_mark_eV": -1.1}}, "states_at_the_fermi_level_per_eV_per_atom": 0.39, "mean_states_per_eV_per_atom_in_ranges_from_the_fermi_level": {"−1.5 to 0 eV": 0.52, "−0.3 to 0 eV": 0.44, "0 to 0.3 eV": 0.35, "0 to 1.5 eV": 0.26}, "shares_at_the_fermi_level_percent": {"Ni 3d": 42, "Ga 4p": 32, "Pd 4d": 11, "Ga 4s": 8, "the rest": 7}, "states_at_the_fermi_level_per_eV_per_atom_of_its_element": {"Ni 3d": 0.49, "Pd 4d": 0.25, "Ga 4s": 0.06, "Ga 4p": 0.25}}, "structure": {"cell": {"a": 2.905, "c": 9.08}, "sites": [["Ni", "2g", 0, 0, 0.343], ["Pd", "1a", 0, 0, 0], ["Ga", "1d", 0.5, 0.5, 0.5], ["Ga", "2h", 0.5, 0.5, 0.1865]], "relaxed_in": "r²SCAN", "starting_structure": "a calculated one from the Alexandria database"}, "ground_state": {"method": "r²SCAN", "program": "our DFT code", "energy_above_hull_meV_per_atom": 71, "magnetic_order": "none"}, "notes_on_the_results": {"notes": ["Within 1.5 eV of the Fermi level the density of states, per eV and atom and averaged over about 0.1 eV, is highest (1.12) at the lower end of that range. Within 1.5 eV of the Fermi level it is lowest (0.20) at +1.05 eV."]}, "run_times": {"this_property": ["Our DFT code, r²SCAN single point with density of states (6 atoms, 576 k-points, 4,232-point k-mesh for the density of states): 68 s on 4 vCPUs (Intel Xeon)."]}}